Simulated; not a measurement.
{"formula": "CdCO3", "space_group": "R-3c", "property": "relaxed structure and ground state", "method": {"name": "r²SCAN", "program": "dft", "in_general": "The crystal is relaxed with density functional theory in a plane-wave PAW code, using r²SCAN, a meta-GGA functional, with spin. DFT starts from a learned potential's guess (PET-MAD or PET-OMat) where that lies near the starting structure, and from the starting structure too where the guess goes far. A few collinear magnetic orders are tried wherever a moment survives, and the relaxation keeps the starting symmetry unless such an order lowers it. All this is at 0 K, for perfectly ordered crystals, without zero-point energy, spin–orbit coupling, a Hubbard U or long-range dispersion forces."}, "structure": {"cell": {"a": 4.944, "c": 16.293}, "sites": [["Cd", "6b", 0, 0, 0], ["C", "6a", 0, 0, 0.25], ["O", "18e", 0.2601, 0, 0.25]], "relaxed_in": "r²SCAN", "starting_structure": "a measured one from the Crystallography Open Database", "before_relaxation": {"space_group": "R-3c", "cell": {"a": 4.92, "c": 16.298}, "sites": [["Cd", "6b", 0, 0, 0], ["C", "6a", 0, 0, 0.25], ["O", "18e", 0.2614, 0, 0.25]]}}, "values": {"volume_Å3_per_atom": 11.5, "density_g_per_cm3": 4.98, "formation_energy_eV_per_atom": -1.508, "cohesive_energy_eV_per_atom": 4.95, "band_gap_eV": 3.47, "least_direct_gap_eV": 4.4, "magnetic_order": "none"}, "measured": ["Measured at an unlisted temperature: a = 4.920 Å and c = 16.298 Å (American Mineralogist 46, 1283, 1961; COD 9000100). The relaxed volume is 0.9% larger. In the measured cell, the relaxed fractional coordinates put every atom within 0.01 Å of its measured place."], "notes_on_the_results": {"notes": ["Relaxed CdCO₃: space group R-3c, 10 atoms in the primitive cell, 11.50 Å³ per atom, 4.98 g/cm³", "Neighbours: Cd has 6 O at 2.30 Å [CdO₆ octahedron]. C has 3 O at 1.29 Å. O has 1 C at 1.29 Å and 2 Cd at 2.30 Å. The shortest Cd–Cd distance is 3.94 Å.", "Formation energy: −1.508 eV per atom, from hcp Cd (space group P6_3/mmc), graphite (space group P6_3/mmc) and O₂ molecules.", "Magnetism: no moments survive from a start with parallel spins.", "Band gap (r²SCAN): 3.47 eV, indirect, from the zone-boundary point k = (0, 0.5, 1) to Γ. The least direct gap is 4.40 eV, at Γ. Here k is in the reciprocal axes of the conventional cell."]}, "run_times": {"this_calculation": ["r²SCAN single point, 2 runs (10 atoms): 6 s (432 k-points) and 12 s (108 k-points, spin-polarised) on 4 vCPUs (AMD EPYC).", "r²SCAN relaxation (10 atoms, 108 k-points, 5 steps): 13 s on 4 vCPUs (AMD EPYC).", "r²SCAN single point with band energies, 3 runs (10 atoms, 108 k-points): from 4 s (bands at 20 k-points) to 7 s (bands at 90 k-points) on 4 vCPUs (AMD EPYC), summing to 16 s.", "Together these used 3.1 vCPU-minutes."]}}